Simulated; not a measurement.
{"formula": "Ca2MgRh4P3", "space_group": "P-4m2", "property": "Bader charges", "method": {"name": "r²SCAN, with Bader's analysis of the density", "program": "our DFT code", "known_error": "In our tests on over 100 crystals, our DFT code's and VASP's mean charges of an element differed by 0.01 e in the median, and by about 0.3 e at most, in perchlorates, where our DFT code's match a calculation with all the electrons."}, "notes": ["Sites are numbered by element in the order of the structure's list, and are given only where an element's atoms differ by 0.05 e or more.", "A Bader charge is not an oxidation state: in a salt it's usually smaller, and in an alloy it also counts how the atoms share the space.", "Our own script averages the atoms' charges, and gives any maximum of the density on a bond between two like atoms of a non-metal or metalloid to those atoms.", "Electrons between the atoms, as in an electride, count as an atom's unless the density has a maximum there."], "values": {"mean_charges_e": {"Ca": 1.4, "Mg": 1.57, "Rh": -0.67, "P": -0.57}, "charges_of_unlike_sites_e": {"Rh1": -0.25, "Rh2": -0.27, "Rh3": -1.07, "P1": -0.98, "P2": -0.36}, "mean_basin_volumes_Å3": {"Ca": 12.5, "Mg": 5.5, "Rh": 19.9, "P": 17.9}}, "structure": {"cell": {"a": 4.009, "c": 10.209}, "sites": [["Ca", "2g", 0, 0.5, 0.2532], ["Mg", "1a", 0, 0, 0], ["Rh", "1c", 0.5, 0.5, 0.5], ["Rh", "1d", 0, 0, 0.5], ["Rh", "2g", 0, 0.5, 0.8499], ["P", "1b", 0.5, 0.5, 0], ["P", "2g", 0, 0.5, 0.6297]], "relaxed_in": "r²SCAN", "starting_structure": "a calculated one from the Alexandria database"}, "ground_state": {"method": "r²SCAN", "program": "our DFT code", "energy_above_hull_meV_per_atom": 52, "magnetic_order": "none"}, "run_times": {"this_property": ["Our DFT code, r²SCAN single point with Bader charges (10 atoms, 576 k-points): 25 s on 4 vCPUs (AMD EPYC)."]}}